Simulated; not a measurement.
{"reaction": "Pd(Me-amd)2 + H2O → Pd(OH)(Me-amd) + HMe-amd", "what": "Exchange of Me-amd in bis(N,N'-dimethylacetamidinato)palladium with H2O, in the gas", "ligands": {"Me-amd": "N,N'-dimethylacetamidinato", "OH": "hydroxo"}, "about": "Each species is calculated as one uncharged molecule in vacuum, in its lowest form found, whatever its form in a real solid, liquid or vapour. Molecules are chosen to fill series, and some have never been made.", "series": ["Exchange of Me-amd in M(Me-amd)2 with H2O, in the gas", "Exchange of X in PdX2 with H2O, in the gas"], "method": {"program": "The DFT code, in Gaussian basis sets, with all electrons and scalar relativity (X2C).", "structures": "Shapes, conformers and spins were searched with the learned potential OrbMol-v2. The lowest few of each spin were then relaxed in PBE0-D3(BJ), which also gave the harmonic vibrations. That used x2c-TZVPPall on C and H, and the energies' basis on other atoms.", "energies": "Single points on those structures, each with a search for lower electronic states, in x2c-TZVPPall (quadruple zeta from K on) with added diffuse functions, and with no counterpoise correction. Open shells are unrestricted, and so is a singlet where that lowers it. Each species has the spin that is lowest in ωB97M-V, which is the main method. ωB97M(2) is a double hybrid. Its second-order term can fail badly for a partly filled d shell, above all in the first row.", "CCSD(T)": "On restricted Hartree–Fock orbitals, in x2c-TZVPPall, plus MP2's change on going to x2c-QZVPPall with added diffuse functions. Hf to Hg instead have cc-pwCVTZ-PP and cc-pwCVQZ-PP, with core potentials. The valence is correlated, with any shells just under it, and the rest is frozen. It isn't extrapolated to a complete basis.", "thermal_terms": "An ideal gas at 1 bar, of rigid rotors with PBE0-D3(BJ)'s unscaled harmonic vibrations. The entropy of modes under about 100 cm⁻¹ is damped by Grimme's formula. Only one conformer counts, so entropies and free energies of floppy molecules are rough. All the methods share these terms, and the spin–orbit shift.", "charges_and_bond_orders": "Intrinsic charges and spin populations come from the DFT code's own form of intrinsic atomic orbitals, and bond orders are Wiberg–Mayer indices in similar orbitals.", "spin_orbit_coupling": "Its shift is that of self-consistent two-component PBE0, in a triple-zeta basis with spin–orbit core potentials on heavy atoms. A light degenerate radical has its first-order lowering instead, and a free F, Cl or Br atom has its hydride's shift plus that lowering (an atom's from the DFT code's built-in PBE atom)."}, "check_against_measurements": "This reaction counts as unchecked, as the check had too few cases like it. On 30 measured exchange enthalpies (nearly all the mean, per ligand, of replacing all of a centre's halides, methyls or hydrides with HF or water), ωB97M-V is off by a mean of 5 kJ/mol (11%), and passes the marks that were set beforehand.", "check_of_the_search": "Of 139 random reactions that were searched again, with 2.5 times the effort and other random starts, 0 of 263 species and 2 of 32 saddles came out over 4 kJ/mol lower. The largest fall in a barrier was 41 kJ/mol (13%). The reaction enthalpies moved by a mean of 0.1 kJ/mol (0.04%). That leaves out 1 whose repeat hadn't ended.", "products_less_reactants": {"enthalpy_at_298_K_kJ_per_mol": {"ωB97M-V": 131.2, "PBE0-D3(BJ)": 136.4, "r²SCAN-D4": 129.5, "ωB97M(2)": 143.2, "CCSD(T)": 147.9}, "agreement": "The 5 values agree on its sign. They span 18 kJ/mol, or 14% of ωB97M-V's.", "its_parts_kJ_per_mol": {"ωB97M-V electronic energy": 129.5, "spin–orbit shift": -0.4, "PBE0-D3(BJ) zero-point energy": 6.8, "heating to 298 K": -4.7}, "PBE0-D3(BJ)_entropy_at_298_K_J_per_mol_K": 50, "ωB97M-V_Gibbs_energy_at_1_bar_kJ_per_mol": {"298 K": 116, "500 K": 103, "700 K": 88}, "D3(BJ)_dispersion's_part_of_PBE0's_value_kJ_per_mol": 11.4}, "barrier": {"path": "One step, in the reactant's spin, in which one molecule of the co-reactant binds to the centre, and passes a hydrogen to the leaving ligand's donor atom. No other mechanism was searched, and one may be faster. Any complex of the two reactants isn't calculated here. Where a Lewis acid meets a base such as NH3 or H2O, the barrier from their complex can be higher by 100 kJ/mol or more.", "search": "It's the lowest found in 24 tries with the learned potential OrbMol-v2, refined in PBE0-D3(BJ). Only the potential's own saddle, which lies close by, was followed downhill to both sides.", "check_against_measurements": "This kind of step is unchecked, as the check had no such case. A check on 9 measured activation energies (of β-hydride elimination from alkyls of B, Al and Ga, and of the decay of SiH4, Si2H6 and GeH4) missed its marks, as only 5 gave a saddle in PBE0. With ωB97M-V added for such saddles, 9 of the same cases give one, and ωB97M-V is off by a mean of 10 kJ/mol (6.3%), and most on Si2H6, whose saddle lies under its products. Its changes between like molecules are 83% off, and too few are clear for a verdict.", "notes": ["In enthalpy the saddle lies below the separate products, so parting those takes more than this barrier."], "from_the_separate_reactants_to_the_saddle_without_tunnelling": {"enthalpy_at_298_K_kJ_per_mol": {"ωB97M-V": 34.6, "PBE0-D3(BJ)": 37.0, "r²SCAN-D4": 28.8, "ωB97M(2)": 41.5, "CCSD(T)": 42.8}, "agreement": "The 5 values agree on its sign. They span 14 kJ/mol, or 40% of ωB97M-V's.", "its_parts_kJ_per_mol": {"ωB97M-V electronic energy": 32.3, "spin–orbit shift": -0.3, "PBE0-D3(BJ) zero-point energy": 7.8, "heating to 298 K": -5.2}, "PBE0-D3(BJ)_entropy_at_298_K_J_per_mol_K": -147, "ωB97M-V_Gibbs_energy_at_1_bar_kJ_per_mol": {"298 K": 78, "500 K": 108, "700 K": 136}, "D3(BJ)_dispersion's_part_of_PBE0's_value_kJ_per_mol": -10.2}, "saddle_in_PBE0-D3(BJ)": {"imaginary_wavenumber_cm⁻¹": 159, "breaking": [{"bond": "O–H", "length_Å": 0.994, "order": 0.69}, {"bond": "Pd–N", "length_Å": 2.552, "order": 0.14}], "forming": [{"bond": "N–H", "length_Å": 1.723, "order": 0.15}, {"bond": "Pd–O", "length_Å": 2.585, "order": 0.11}], "moving_hydrogen's_intrinsic_charge_e": 0.36, "centre's_intrinsic_charge_e": 0.72, "atoms_Å": "Pd 0.000 0.000 0.000; C -0.889 -3.030 0.543; N -0.896 -1.624 0.806; C -1.934 -0.917 1.185; C -3.273 -1.447 1.570; N -1.624 0.380 1.137; C -2.622 1.407 1.067; H -1.409 -3.593 1.324; H -1.355 -3.277 -0.420; H 0.143 -3.377 0.512; H -3.975 -1.338 0.739; H -3.218 -2.502 1.830; H -3.678 -0.895 2.419; H -3.372 1.280 1.854; H -3.146 1.434 0.102; H -2.156 2.380 1.218; C 1.428 -0.276 -3.566; N 1.245 0.198 -2.219; C 1.019 1.467 -1.973; C 1.097 2.557 -3.000; N 0.682 1.745 -0.716; C 0.299 3.063 -0.305; H 2.347 0.104 -4.032; H 0.591 -0.029 -4.231; H 1.511 -1.364 -3.546; H 1.478 2.193 -3.951; H 0.110 2.994 -3.166; H 1.747 3.361 -2.651; H 0.207 3.083 0.780; H -0.664 3.387 -0.727; H 1.047 3.815 -0.580; O 2.300 -1.167 -0.166; H 2.098 -0.685 -1.011; H 2.862 -0.576 0.337"}}, "rates": {"method": "Transition-state theory for this one path, with no tunnelling or recrossing, for a free precursor molecule in 100 Pa of the co-reactant. It's capped where the step or its reverse would outrun the collisions of hard spheres 5 Å across. Where the two bind by over about 90 kJ/mol, most of the precursor can be held as their complex, and reacts more slowly than this. It's the forward rate alone, in the high-pressure limit, so a small molecule at a reactor's pressure can be far slower, and a surface far faster. The rates aren't checked against measurements, and an error of 10 kJ/mol changes one 8-fold at 300 °C. The methods share their entropies, whose error can be tenfold too, and isn't in the spread.", "200 °C": {"log10_of_the_rate_per_s": {"ωB97M-V": -4.8, "PBE0-D3(BJ)": -5.4, "r²SCAN-D4": -4.7, "ωB97M(2)": -6.2, "CCSD(T)": -6.7}, "spread_across_methods_in_powers_of_ten": 2.0, "in_ωB97M-V": {"set_by": "the products' parting", "ΔH_kJ_per_mol": 130, "log10_of_the_prefactor_of_exp(−ΔH/RT)_per_s": 9.5}}, "300 °C": {"log10_of_the_rate_per_s": {"ωB97M-V": -2.2, "PBE0-D3(BJ)": -2.7, "r²SCAN-D4": -2.1, "ωB97M(2)": -3.3, "CCSD(T)": -3.8}, "spread_across_methods_in_powers_of_ten": 1.7, "in_ωB97M-V": {"set_by": "the products' parting", "ΔH_kJ_per_mol": 130, "log10_of_the_prefactor_of_exp(−ΔH/RT)_per_s": 9.6}}, "400 °C": {"log10_of_the_rate_per_s": {"ωB97M-V": -0.4, "PBE0-D3(BJ)": -0.8, "r²SCAN-D4": -0.3, "ωB97M(2)": -1.3, "CCSD(T)": -1.7}, "spread_across_methods_in_powers_of_ten": 1.4, "in_ωB97M-V": {"set_by": "the products' parting", "ΔH_kJ_per_mol": 130, "log10_of_the_prefactor_of_exp(−ΔH/RT)_per_s": 9.7}}}, "species": [{"species": "Pd(Me-amd)2", "name": "bis(N,N'-dimethylacetamidinato)palladium", "formula": "C8H18N4Pd", "spin": "singlet", "spins_tried": ["singlet", "triplet"], "starts_relaxed": {"by the learned potential": 38, "by DFT, until clearly higher": 3}, "in_PBE0-D3(BJ)": {"bonds_to_the_centre": [{"ligand": "Me-amd", "count": 2, "binds": "by 2 of its 2 possible donor atoms", "distances_Å": {"Pd–N": [2.036, 2.037]}, "sum_of_those_bonds'_orders": 0.86, "ligand's_intrinsic_charge_e": -0.33}], "angles_degrees": {"N–Pd–N": [64, 116, 180]}, "centre's_charge_e": {"intrinsic": 0.66, "Bader": 0.73}, "dipole_moment_D": 0.01, "highest_filled_level_eV": -5.18, "orbital_gap_eV": 4.91, "zero_point_energy_kJ_per_mol": 689.2, "entropy_at_298_K_J_per_mol_K": 562, "strongest_harmonic_infrared_bands_[cm⁻¹,km/mol]": [[1255, 178], [1434, 185], [1608, 619], [2989, 418], [3053, 148]], "atoms_Å": "Pd 0.000 0.000 0.000; C -1.067 0.800 2.921; N -0.586 -0.130 1.946; C -1.093 -1.336 1.753; C -2.068 -2.013 2.657; N -0.638 -1.834 0.615; C -1.181 -2.985 -0.036; H -1.249 0.322 3.890; H -0.320 1.578 3.078; H -1.998 1.294 2.612; H -1.924 -1.702 3.691; H -3.091 -1.756 2.370; H -1.968 -3.096 2.600; H -1.374 -3.803 0.667; H -0.467 -3.355 -0.773; H -2.120 -2.771 -0.565; C 1.068 -0.798 -2.922; N 0.587 0.131 -1.946; C 1.091 1.338 -1.753; C 2.063 2.019 -2.659; N 0.636 1.834 -0.615; C 1.179 2.987 0.036; H 1.999 -1.292 -2.614; H 1.248 -0.320 -3.891; H 0.320 -1.576 -3.079; H 1.923 1.702 -3.692; H 1.954 3.101 -2.607; H 3.087 1.770 -2.368; H 0.467 3.353 0.776; H 1.367 3.805 -0.667; H 2.120 2.774 0.561"}}, {"species": "H2O", "name": "water", "formula": "H2O", "smiles": "O", "spin": "singlet"}, {"species": "Pd(OH)(Me-amd)", "name": "(N,N'-dimethylacetamidinato)(hydroxo)palladium", "formula": "C4H10N2OPd", "spin": "singlet", "spins_tried": ["singlet", "triplet"], "starts_relaxed": {"by the learned potential": 66, "by DFT, until clearly higher": 2}, "in_PBE0-D3(BJ)": {"bonds_to_the_centre": [{"ligand": "OH", "count": 1, "distances_Å": {"Pd–O": 1.919}, "bond_order": 0.62, "relaxed_force_constant_N_per_m": 299, "ligand's_intrinsic_charge_e": -0.55}, {"ligand": "Me-amd", "count": 1, "binds": "by 2 of its 2 possible donor atoms", "distances_Å": {"Pd–N": [1.975, 2.048]}, "sum_of_those_bonds'_orders": 1.07, "ligand's_intrinsic_charge_e": -0.15}], "angles_degrees": {"N–Pd–N": [65], "N–Pd–O": [111, 175]}, "centre's_charge_e": {"intrinsic": 0.7, "Bader": 0.74}, "dipole_moment_D": 4.93, "highest_filled_level_eV": -6.14, "orbital_gap_eV": 4.11, "zero_point_energy_kJ_per_mol": 380.1, "entropy_at_298_K_J_per_mol_K": 441, "strongest_harmonic_infrared_bands_[cm⁻¹,km/mol]": [[601, 134], [840, 87], [1547, 142], [1636, 163], [3011, 134]], "atoms_Å": "Pd 0.000 0.000 0.000; O 0.589 -0.818 -1.633; H 1.127 -0.217 -2.152; C -2.517 1.113 -1.343; N -1.525 1.216 -0.310; C -1.817 1.294 0.993; C -3.128 1.767 1.519; N -0.789 0.863 1.681; C -0.792 0.608 3.090; H -3.217 1.953 -1.279; H -2.026 1.160 -2.313; H -3.091 0.180 -1.298; H -3.526 2.562 0.890; H -3.035 2.139 2.537; H -3.850 0.947 1.521; H -1.479 1.267 3.629; H 0.208 0.764 3.495; H -1.080 -0.427 3.309"}}, {"species": "HMe-amd", "name": "N,N'-dimethylacetamidine", "formula": "C4H10N2", "smiles": "CN=C(C)NC", "spin": "singlet"}], "run_times": ["search over shapes, conformers and spins, with the learned potential OrbMol-v2, 4 runs (3 to 31 atoms): 13 to 406 s each on 4 vCPUs (AMD EPYC).", "PBE0-D3(BJ) relaxations and vibrations, in the DFT code (31 atoms): 1,000 s on 16 vCPUs (AMD EPYC).", "single points in four functionals, with PBE0's charges and bond orders, in the DFT code, 2 runs (31 to 34 atoms): 684 to 805 s each on 16 vCPUs (AMD EPYC, Intel Xeon).", "PBE0-D3(BJ) relaxations and vibrations, in the DFT code, 2 runs (3 to 16 atoms): 7 to 44 s each on 4 vCPUs (AMD EPYC).", "single points in four functionals, with PBE0's charges and bond orders, in the DFT code, 2 runs (3 to 16 atoms): 13 to 51 s each on 4 vCPUs (AMD EPYC).", "PBE0-D3(BJ) relaxations and vibrations, in the DFT code (18 atoms): 490 s on 8 vCPUs (AMD EPYC).", "single points in four functionals, with PBE0's charges and bond orders, in the DFT code (18 atoms): 723 s on 8 vCPUs (AMD EPYC).", "PBE0 single points without and with spin–orbit coupling, in the DFT code, 2 runs (31 to 34 atoms): 51 to 65 s each on 16 vCPUs (AMD EPYC).", "CCSD(T) in a triple-zeta basis, and MP2 in a quadruple-zeta one, in the DFT code, 2 runs (31 to 34 atoms): 94 to 104 s each on one H200.", "PBE0 single points without and with spin–orbit coupling, in the DFT code, 2 runs (3 to 16 atoms): 3 to 6 s each on 4 vCPUs (AMD EPYC).", "CCSD(T) in a triple-zeta basis, and MP2 in a quadruple-zeta one, in the DFT code (3 atoms): 3 s on 4 vCPUs (AMD EPYC).", "PBE0 single points without and with spin–orbit coupling, in the DFT code (18 atoms): 38 s on 8 vCPUs (AMD EPYC).", "CCSD(T) in a triple-zeta basis, and MP2 in a quadruple-zeta one, in the DFT code, 2 runs (16 to 18 atoms): 42 to 929 s each on 16 vCPUs (AMD EPYC).", "search for the saddle point, with the learned potential OrbMol-v2 (34 atoms): 1,127 s on 4 vCPUs (AMD EPYC).", "PBE0-D3(BJ) saddle search and vibrations, in the DFT code (34 atoms): 478 s on 16 vCPUs (AMD EPYC)."]}